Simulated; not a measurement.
{"material": "I4₁md NbP(103) on P6₃/mcm Ti₅Si₃(10-10)", "family": "joints between two conductors", "design": {"substrate": "Ti5Si3", "film": "NbP", "fit": 1}, "method": "One abrupt interface between two stoichiometric slabs in vacuum, at 0 K, with the film strained to the substrate. Indices are on the axes of each space group's standard setting. Each crystal was relaxed beforehand in r²SCAN+rVV10 in VASP. The learned potential PET-MAD ranked its faces and endings, and with D3 chose the arrangement, and but for magnetic metals and some other magnets set the film's thinning and inner displacements and each slab's far face, which DFT holds as they are. r²SCAN+rVV10 in our DFT code (PAW, 480 eV, dipole correction) relaxed up to 6 Å on each side of the interface, and the same atoms of each slab alone, for up to three pairs of endings. The values are those of the pair with the highest work of separation less the cost of its two cuts, which is the potential's less what the bare slabs gain in DFT.", "check_against_measurements": {"summary": "The works were compared with published values for 30 pairs. The 6 pairs of solid elements, whose values rest on estimated surface energies, were 0.27 J/m² off (root mean square), but the 24 of a metal on a carbide, nitride or boride, mostly measured as liquid drops and then raised by 28% (the median by which the solid metals' calculated surface energies exceed their liquids' measured surface tensions), were 1.3 J/m² too high on average, and their differences hardly beat predicting none (1.15 against 1.26 J/m²). The work functions of 41 faces, nearly all of elements, were 0.31 eV off, and 0.11 eV too low on average. Works between other compounds, and the distance, are unchecked. About a fifth of the library was added after this comparison: most of its magnets, ordered alloys and semimetals, every crystal of over 24 atoms, and those with Pr, Nd or a noble gas.", "properties": {"work of separation": {"bar": "missed, with an error in a change of 1.18 J/m², against a bar of 0.45 and 1.44 for predicting no change", "least_change_taken_as_resolved": "1.45 J/m²"}, "contact potential": {"bar": "missed, with an error in a change of 0.41 eV, against a bar of 0.30 and 0.82 for predicting no change", "least_change_taken_as_resolved": "0.45 eV"}}}, "warnings": ["Nothing tests how far the two crystals would react in time, or whether this interface could be grown. Other faces, endings or oxygen contents can give very different values."], "substrate": {"formula": "Ti5Si3", "space_group": "P6_3/mcm", "lattice_lengths_A": [7.44, 7.44, 5.104], "face": "(10-10)", "cells_in_the_ending": 1, "outer_planes_before_relaxing": "Ti₂, Ti₂ at 0.5 Å, Si₂ at 0.9 Å, Si₂ at 2.3 Å", "on_the_relaxed_bare_face": "each element's outermost atom lies at a depth of 0.0 Å for Ti and 0.5 Å for Si", "bare_work_function_eV": 3.68}, "film": {"formula": "NbP", "space_group": "I4_1md", "lattice_lengths_A": [3.334, 3.334, 11.399], "face": "(103)", "cells_in_the_ending": 1, "outer_planes_before_relaxing": "P, NbP at 0.6 Å, Nb at 1.3 Å, P at 2.5 Å", "on_the_relaxed_bare_face": "each element's outermost atom lies at a depth of 0.0 Å for P and 0.7 Å for Nb", "note": "The lattice lengths are the unstrained crystal's, and the bare levels the strained film's.", "bare_work_function_eV": 5.01}, "fit": "3 cells of NbP(103) on 2 of Ti₅Si₃(10-10), with [33-1] along [1-213], in 75.9 Å² and 124 atoms; the film is strained by +2.0% and −1.9% in the plane and −0.1% along its normal", "values": {"work_of_separation_J_per_m2": 3.87, "shortest_distance_across_A": 2.34, "contact_potential_eV": 1.34}, "standard_errors": {}, "definitions": {"work_of_separation_J_per_m2": "The energy to part the interface into two relaxed slabs, with the film still strained.", "shortest_distance_across_A": "The shortest distance between an atom of the substrate and one of the film.", "contact_potential_eV": "The film's work function less the substrate's, on the bare faces that join."}, "search": ["the learned potential PET-MAD, with D3's dispersion, relaxed 30 placings of 3 pairs of endings, and has a work of separation of 4.01 J/m² for this one", "Ti₅Si₃ ends, before relaxing and in one cell of its face, in Ti₂, Ti₂ at 0.5 Å, Si₂ at 0.9 Å, Si₂ at 2.3 Å", "NbP ends, before relaxing and in one cell of its face, in P, NbP at 0.6 Å, Nb at 1.3 Å, P at 2.5 Å"], "other_endings": ["in the same DFT with Ti₅Si₃ ending in Si₂, Ti₂ at 0.4 Å, Ti₂ at 0.9 Å, Ti₂Si₂ at 2.5 Å, which ranks 0.59 J/m² behind: contact potential +0.36 eV and work of separation 3.26 J/m², with a bare work function of 4.65 eV for Ti₅Si₃ and P–Si nearest across (its joined cell's furthest atom, of Ti, moved 0.73 Å)", "in the same DFT with Ti₅Si₃ ending in Ti₂Si₂, Ti₂ at 1.6 Å, Ti₂ at 2.1 Å, Si₂ at 2.5 Å, which ranks 1.02 J/m² behind: contact potential +1.03 eV and work of separation 2.85 J/m², with a bare work function of 3.98 eV for Ti₅Si₃ and P–Si nearest across (its joined cell's furthest atom, of P, moved 0.35 Å)"], "bonding": "shortest distance across 2.34 Å (P–Ti, the film's atom first); contacts within 1.17 times their covalent radii and 0.7 Å of both atoms' shortest: P–Ti 18.4 per nm² at 2.34–3.05 Å, Nb–Ti 6.6 per nm² at 2.81–2.98 Å, Nb–Si 1.3 per nm² at 3.13 Å", "structure": {"cell_A": [[5.104, 7.44, 0.0], [-5.104, 7.44, 0.0], [0.0, 0.0, 38.4]], "symbols": "Ti Ti Si Si Ti Ti Ti Ti Si Si Si Si Ti Ti Ti Ti Ti Ti Si Si Ti Ti Ti Ti Si Si Si Si Ti Ti Ti Ti Ti Ti Si Si Ti Ti Ti Ti Si Si Si Si Ti Ti Ti Ti Ti Ti Si Si Ti Ti Ti Ti Si Si Si Si Ti Ti Ti Ti Nb Nb P P Nb Nb P P Nb Nb P P Nb Nb P P Nb Nb P P Nb Nb P P Nb Nb P P Nb Nb P P Nb Nb P P Nb Nb P P Nb Nb P P Nb Nb P P Nb Nb P P Nb Nb P P Nb Nb P P", "substrate_atoms": 64, "positions_from_the_learned_potential_A": [[-1.28, 9.36, 7.53], [1.28, 5.53, 7.53], [-1.27, 11.97, 7.43], [1.26, 2.92, 7.43], [3.83, 6.5, 9.01], [-3.83, 8.38, 9.01], [-0.0, 3.72, 9.58], [2.55, 3.72, 9.57], [1.28, 5.99, 9.96], [-1.28, 8.89, 9.96], [-1.28, 12.62, 11.34], [1.28, 2.25, 11.34], [-0.0, 7.44, 11.73], [2.55, 7.44, 11.73], [1.28, 4.65, 12.25], [-1.28, 10.23, 12.25], [3.82, 5.59, 13.85], [1.27, 1.86, 13.85], [-1.28, 8.24, 13.85], [1.28, 6.64, 13.86], [-1.29, 10.25, 15.41], [1.27, 4.63, 15.43], [-0.01, 14.86, 16.03], [-2.55, 7.46, 16.0], [1.21, 2.24, 16.35], [-1.28, 12.63, 16.35], [-1.28, 8.93, 17.77], [1.27, 6.0, 17.74], [0.0, 3.79, 18.1], [-2.58, 11.11, 17.98], [-3.68, 8.39, 18.69], [3.83, 6.46, 18.74], [-1.28, 1.92, 7.53], [1.28, 12.97, 7.53], [-1.27, 4.53, 7.43], [1.26, 10.36, 7.43], [-1.27, 6.5, 9.01], [1.27, 8.38, 9.01], [-0.0, 11.16, 9.58], [-2.55, 3.72, 9.57], [-3.83, 5.99, 9.96], [3.83, 8.89, 9.96], [-1.28, 5.18, 11.34], [1.28, 9.69, 11.34], [5.1, 7.44, 11.73], [-2.55, 7.44, 11.73], [1.28, 12.09, 12.25], [-1.28, 2.79, 12.25], [-1.27, 5.59, 13.83], [1.28, 9.29, 13.84], [3.83, 8.23, 13.86], [-3.83, 6.64, 13.86], [-1.28, 2.79, 15.42], [1.26, 12.08, 15.41], [-0.0, 7.46, 16.0], [2.56, 7.44, 16.03], [1.31, 9.69, 16.31], [-1.29, 5.18, 16.29], [3.86, 8.94, 17.78], [-3.81, 5.98, 17.73], [0.01, 11.11, 17.99], [-2.56, 3.73, 18.06], [1.15, 8.43, 18.62], [-1.29, 6.43, 18.51], [-1.36, 4.89, 30.92], [3.74, 9.1, 30.48], [-3.06, 6.73, 30.97], [2.04, 10.79, 30.07], [-1.36, 6.94, 28.9], [-1.36, 3.81, 28.17], [3.74, 8.7, 28.12], [-3.06, 5.6, 27.53], [2.04, 9.12, 26.29], [-1.36, 5.96, 25.66], [-1.36, 3.45, 25.65], [3.74, 7.73, 25.0], [2.05, 11.28, 23.8], [2.03, 8.13, 23.14], [-1.36, 5.62, 23.13], [-1.36, 2.44, 22.52], [-3.04, 6.05, 21.28], [1.95, 10.32, 20.75], [2.19, 7.78, 20.64], [-1.36, 4.52, 20.1], [2.04, 4.89, 30.92], [-3.06, 9.1, 30.48], [0.34, 6.73, 30.97], [0.34, 3.35, 30.07], [2.04, 6.94, 28.9], [2.04, 3.81, 28.17], [-3.06, 8.7, 28.12], [0.34, 5.6, 27.53], [0.34, 1.68, 26.29], [2.04, 5.96, 25.66], [2.04, 3.45, 25.65], [-3.06, 7.74, 25.01], [0.33, 3.84, 23.8], [0.35, 0.69, 23.15], [1.96, 5.61, 23.19], [-3.04, 9.9, 22.53], [0.32, 6.05, 21.25], [0.42, 2.86, 20.75], [0.2, 0.34, 20.63], [2.11, 4.7, 20.06], [0.34, 12.33, 30.92], [0.34, 9.1, 30.48], [3.75, 6.73, 30.97], [-1.36, 10.79, 30.07], [0.34, 14.38, 28.9], [0.34, 11.25, 28.17], [0.34, 8.7, 28.12], [3.74, 5.6, 27.53], [-1.36, 9.12, 26.29], [0.34, 13.4, 25.66], [0.34, 10.89, 25.65], [0.33, 7.74, 25.01], [-1.36, 11.3, 23.81], [-1.36, 8.13, 23.11], [0.41, 13.05, 23.2], [0.31, 9.9, 22.53], [3.74, 6.01, 21.51], [-1.36, 10.3, 20.65], [-1.39, 7.84, 20.51], [0.26, 12.14, 20.1]], "relaxed_positions_A": [[-1.28, 9.36, 7.53], [1.28, 5.53, 7.53], [-1.27, 11.97, 7.43], [1.26, 2.92, 7.43], [3.83, 6.5, 9.01], [-3.83, 8.38, 9.01], [-0.0, 3.72, 9.58], [2.55, 3.72, 9.57], [1.28, 5.99, 9.96], [-1.28, 8.89, 9.96], [-1.28, 12.62, 11.34], [1.28, 2.25, 11.34], [-0.0, 7.44, 11.73], [2.55, 7.44, 11.73], [1.28, 4.65, 12.25], [-1.28, 10.23, 12.25], [3.83, 5.58, 13.86], [1.27, 1.87, 13.86], [-1.28, 8.26, 13.87], [1.29, 6.64, 13.88], [-1.28, 10.26, 15.44], [1.27, 4.65, 15.46], [-0.01, 14.88, 16.06], [-2.56, 7.48, 16.03], [1.2, 2.26, 16.37], [-1.29, 12.63, 16.39], [-1.28, 8.93, 17.84], [1.28, 6.01, 17.77], [0.02, 3.82, 18.17], [-2.57, 11.11, 18.03], [-3.7, 8.39, 18.69], [3.82, 6.48, 18.79], [-1.28, 1.92, 7.53], [1.28, 12.97, 7.53], [-1.27, 4.53, 7.43], [1.26, 10.36, 7.43], [-1.27, 6.5, 9.01], [1.27, 8.38, 9.01], [-0.0, 11.16, 9.58], [-2.55, 3.72, 9.57], [-3.83, 5.99, 9.96], [3.83, 8.89, 9.96], [-1.28, 5.18, 11.34], [1.28, 9.69, 11.34], [5.1, 7.44, 11.73], [-2.55, 7.44, 11.73], [1.28, 12.09, 12.25], [-1.28, 2.79, 12.25], [-1.28, 5.6, 13.85], [1.28, 9.31, 13.85], [3.83, 8.23, 13.87], [-3.84, 6.65, 13.87], [-1.28, 2.81, 15.41], [1.28, 12.09, 15.45], [-0.0, 7.48, 16.02], [2.56, 7.46, 16.06], [1.32, 9.72, 16.34], [-1.28, 5.18, 16.33], [3.86, 8.98, 17.79], [-3.83, 5.99, 17.77], [0.01, 11.11, 18.03], [-2.57, 3.77, 18.14], [1.19, 8.43, 18.63], [-1.29, 6.43, 18.54], [-1.36, 4.87, 31.0], [3.74, 9.08, 30.57], [-3.06, 6.71, 31.05], [2.04, 10.77, 30.16], [-1.36, 6.92, 28.98], [-1.36, 3.79, 28.26], [3.74, 8.68, 28.21], [-3.06, 5.58, 27.61], [2.04, 9.1, 26.38], [-1.36, 5.94, 25.74], [-1.36, 3.43, 25.74], [3.74, 7.71, 25.09], [2.05, 11.24, 23.88], [2.04, 8.08, 23.21], [-1.36, 5.59, 23.2], [-1.36, 2.41, 22.59], [-3.05, 5.98, 21.36], [1.97, 10.26, 20.81], [2.13, 7.71, 20.69], [-1.35, 4.49, 20.16], [2.04, 4.87, 31.0], [-3.06, 9.08, 30.57], [0.34, 6.71, 31.05], [0.34, 3.33, 30.16], [2.04, 6.92, 28.98], [2.04, 3.79, 28.26], [-3.06, 8.68, 28.21], [0.34, 5.58, 27.61], [0.34, 1.66, 26.38], [2.04, 5.94, 25.74], [2.04, 3.43, 25.74], [-3.05, 7.71, 25.08], [0.33, 3.8, 23.88], [0.34, 0.64, 23.22], [1.98, 5.58, 23.27], [-3.04, 9.88, 22.61], [0.32, 5.99, 21.34], [0.41, 2.81, 20.8], [0.27, 0.27, 20.69], [2.12, 4.61, 20.15], [0.34, 12.31, 31.0], [0.34, 9.08, 30.57], [3.75, 6.71, 31.05], [-1.36, 10.77, 30.16], [0.34, 14.36, 28.98], [0.34, 11.23, 28.26], [0.34, 8.68, 28.21], [3.74, 5.58, 27.61], [-1.36, 9.1, 26.38], [0.34, 13.38, 25.74], [0.34, 10.87, 25.74], [0.33, 7.71, 25.08], [-1.36, 11.26, 23.9], [-1.36, 8.08, 23.17], [0.4, 13.02, 23.27], [0.31, 9.88, 22.61], [3.75, 5.96, 21.54], [-1.36, 10.21, 20.7], [-1.41, 7.76, 20.6], [0.25, 12.06, 20.16]], "largest_force_eV_per_A": 0.022}, "run_times": ["structure search with the learned potential PET-MAD and D3 (124 atoms): 210 s on 16 vCPUs (AMD EPYC).", "r²SCAN+rVV10 relaxation of a slab in our DFT code, 7 runs (60 to 124 atoms): 30 to 344 s each on 16 vCPUs (AMD EPYC, Intel Xeon).", "r²SCAN+rVV10 single point of a slab in our DFT code, 7 runs (60 to 124 atoms): 26 to 411 s each on 16 vCPUs (AMD EPYC, Intel Xeon)."]}